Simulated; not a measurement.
{"formula": "Cu2Se", "space_group": "P42_12", "property": "orbital make-up of the electronic states", "method": {"name": "r²SCAN, with Löwdin's projections of the states", "program": "our DFT code", "known_error": "In our tests on 61 crystals, our DFT code and VASP agreed within 0.05 eV on a centre and 1 point on a share nine times in ten, but another choice of orbitals often changes a share by 10 to 60% of itself, and typically moves a centre by 0.1 eV, or by 0.3 for an early metal's d and 0.7 for a metal's p."}, "notes": ["Our DFT code projects the states on free atoms' orbitals, made orthogonal by Löwdin's method, and our own script averages over energy, so counts and shares are approximate.", "A shell's centre is the mean energy of the middle 80% of its filled states, over all its element's atoms, and its marks are the means around their 10% and 90% points. Its count includes its share of the bonds, so a formally empty shell has one too.", "Energies are from the Fermi level, and states are counted down to −12 eV, or −17 for Se 4p. A shell may have gaps between its marks, so its centre is a mean and needn't be a level. Weight in a distant band can pull a mark far out, and the centre too.", "Densities of states are of both spins, and are converged to about 5%, except beside narrow peaks and in dips. Those at the Fermi level are averaged over about 0.1 eV, so beside a steep edge they take in its tail.", "The rest of the states lies in shells that aren't named, such as most elements' outer s, or in no orbital, as between the atoms. Most metals' empty p shells aren't projected on, so their neighbours' counts and shares take in part of that weight.", "These states are calculated without spin–orbit coupling, which would split Se 4p.", "The remaining notes are on the crystal's structure and ground state.", "r²SCAN puts Cu's and Ag's filled d levels too high, so such a compound's gap is typically 0.6 to 1.1 eV too narrow, and can close."], "structure": {"cell": {"a": 4.944, "c": 4.665}, "sites": [["Cu", "4e", 0.1848, 0.1848, 0], ["Se", "2c", 0, 0.5, 0.3171]], "relaxed_in": "r²SCAN", "starting_structure": "a calculated one from the Open Quantum Materials Database"}, "values": {"filled_shells": {"Cu 3d": {"electrons_per_atom": 9.7, "centre_eV": -2.47, "lower_mark_eV": -4.0, "upper_mark_eV": -1.4}, "Se 4p": {"electrons_per_atom": 4.7, "centre_eV": -3.62, "lower_mark_eV": -5.7, "upper_mark_eV": -0.9}}, "states_at_the_fermi_level_per_eV_per_atom": 0.015, "mean_states_per_eV_per_atom_in_ranges_from_the_fermi_level": {"−1.5 to 0 eV": 0.83, "−0.3 to 0 eV": 0.12, "0 to 0.3 eV": 0.009, "0 to 1.5 eV": 0.057}, "shares_at_the_fermi_level_percent": {"Cu 3d": 41, "Se 4p": 29, "the rest": 30}, "states_at_the_fermi_level_per_eV_per_atom_of_its_element": {"Cu 3d": 0.009, "Se 4p": 0.013}}, "ground_state": {"method": "r²SCAN", "program": "our DFT code", "energy_above_hull_meV_per_atom": 39, "magnetic_order": "none"}, "notes_on_the_results": {"notes": ["Within 1.5 eV of the Fermi level the density of states, per eV and atom and averaged over about 0.1 eV, is highest (2.02) at −1.40 eV. Within 1.5 eV of the Fermi level it is lowest (0.006) at +0.10 eV.", "The remaining notes are on the crystal's structure and ground state.", "The crystal's relaxation began in space group P2_1 with 6 atoms in the primitive cell, and ended within 0.03 Å of the higher symmetry of space group P42_12."]}, "run_times": {"this_property": ["Our DFT code, r²SCAN single point with density of states (6 atoms, 392 k-points, 2,366-point k-mesh for the density of states): 37 s on 4 vCPUs (AMD EPYC)."]}}